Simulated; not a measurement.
{"formula": "Re3As7", "space_group": "Im-3m", "property": "dilute substitutional solute", "of": {"solute": "Al"}, "method": {"name": "r²SCAN supercell, relaxed in a fixed cell and corrected for its strain", "program": "dft", "known_error": "In pure non-magnetic metals, plain r²SCAN missed 22 measured heats of solution by 0.13 eV on average and up to 0.5, 32 changes of volume by 0.6 Å³ and up to 3.8, with transition metals' the worst, and 18 bindings with a vacancy by 0.07 eV and up to 0.2, and all three heats at saturation were 0.3 to 0.7 eV too high; no compound was checked."}, "notes": ["One atom of Al took the place of one of As or Re in a supercell of 80 atoms that repeats every 12.4 Å, and the atoms were relaxed in the fixed cell. Each of three unlike sites was calculated.", "An element's sites are numbered in the order in which the structure lists them.", "The values leave out spin–orbit coupling."], "structure": {"cell": {"a": 8.794}, "sites": [["Re", "12e", 0.3407, 0, 0], ["As", "12d", 0.25, 0, 0.5], ["As", "16f", 0.1659, 0.1659, 0.1659]], "relaxed_in": "r²SCAN", "starting_structure": "a measured one from the Crystallography Open Database"}, "values": {"replaces": "As", "site": ["As", "16f", 0.1659, 0.1659, 0.1659], "heat_of_solution_from_its_element_eV": -1.86, "chemical_potential_of_the_replaced_atom_for_that_heat_from_its_element_eV": 0.0, "heat_of_solution_at_saturation_eV": -0.61, "change_of_volume_Å3_per_solute_atom": -3.7}, "ground_state": {"method": "r²SCAN", "program": "dft", "energy_above_hull_meV_per_atom": 29, "magnetic_order": "none"}, "notes_on_the_results": {"notes": ["Its heat of solution on As2 is −1.86 eV, counted from fcc Al (space group Fm-3m), so dissolving it gives off heat. By these energies the host lies above a mixture of other phases, and so can't grow in equilibrium. The conditions that those would set stand in for its growth, with a chemical potential, counted from the element at 0 K, of 0.00 eV for As. The heat would be −1.34 eV on As1 and −0.08 eV on Re. At saturation the heat on As2 is −0.61 eV, with chemical potentials, counted from the elements at 0 K, of −1.25 eV for Al and 0.00 eV for As, in equilibrium with elemental As and solid AlAs from the Materials Project. With little or no cost even then, it may dissolve far beyond the dilute limit, or form a compound that isn't listed. The host lies 29 meV per atom above its competing phases of other formulas, and is taken as level with them for the chemical potentials, which is a convention: setting them by the host and some of those phases could move a heat by many times that much.", "With the Al on As2, relaxing moves the nearest atoms: 4 As by 0.09 Å inwards; 3 Re by 0.08 Å outwards. The Al ends 0.03 Å off the site, and as nearest neighbours has 4 As at 2.52 to 2.80 Å and 3 Re at 2.64 Å. By the cell's stress and the host's bulk modulus, each atom of Al would shrink the crystal by 3.7 Å³, or 22% of a mean atom's volume. This state has no moments, and no run started with one on the solute.", "On As1 the Al would change the volume by −3.8 Å³, and has 4 Re at 2.68 Å and 4 As at 3.07 Å. On Re it would change the volume by +1.1 Å³, and has 8 As at 2.53 to 2.66 Å and 1 Re at 2.85 Å.", "No site between the atoms was calculated. Each cell was relaxed again after the Al had been pushed 0.3 Å off its place, so that no symmetry could hold it. That gained no more than 0.02 eV. A lower form may still have been missed. Zero-point motion and the entropy of vibrations are left out."]}, "run_times": {"this_property": ["Choice of a supercell: 2 s on 16 vCPUs (AMD EPYC).", "r²SCAN single point, 9 runs: from 11 s (20 atoms, 500 k-points) to 3.1 min (80 atoms, 5×5×5 k-mesh) on 16 vCPUs (Intel Xeon), summing to 14 min.", "r²SCAN relaxation in a fixed cell, 9 runs (80 atoms, 16 k-points): from 55 s (6 steps) to 4.7 min (7 steps) on 16 vCPUs (Intel Xeon), summing to 20 min.", "Together these used 8.9 vCPU-hours.", "Its runs, timed or not, include those on the perfect crystal, but not any shared ones behind its elements' energies and its competing phases."]}}